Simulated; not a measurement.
{"formula": "Rh6Sn5B2", "space_group": "P-62m", "property": "surface energy and work function", "of": {"face": "(1 1 -2 0)", "terminations": ["Sn, with 2 Sn at 0.69 Å beneath it as cut", "Sn2B2, with 4 Rh at 0.83 Å beneath it as cut"]}, "method": {"name": "r²SCAN on a slab", "program": "dft", "known_error": "In our r²SCAN tests, work functions were 0.2 eV too low on average and up to 0.7 (37 faces of 16 crystals), and five elements' mean surface energies within 21% of measurement; compounds' are untested."}, "notes": ["The surface stress is rough: in our test on one face of a metal, it went from 0.8 to 1.9 N/m with the mesh and the thickness.", "The cut breaks 15.7 Rh–Sn (2.68 to 2.87 Å), 6.3 Rh–B (2.16 to 2.18 Å), 6.3 Rh–Rh (2.89 Å) and 3.1 Sn–B (2.66 Å) bonds per nm², besides 12.5 Sn–Sn (3.44 Å) contacts, for the two new faces together.", "The slab's two sides differ, so its energy and stress are their means, and any pair of numbers is in the order of the terminations.", "The slab is bare and stoichiometric. A learned potential (PET-OMat) chose its cut and starting positions, from which r²SCAN relaxed it, with its middle held. A reconstruction may have been missed, and no other thickness was tried.", "The values leave out spin–orbit coupling."], "values": {"mean_surface_energy_J_per_m2": 1.2, "work_function_eV": [4.38, 4.58], "mean_tensile_surface_stress_averaged_over_directions_N_per_m": 0.3, "outer_atoms_move_out_from_slab_middle_A": [{"Sn": -0.02}, {"Sn": -0.28, "B": {"least": -0.7, "greatest": -0.23}}]}, "structure": {"cell": {"a": 6.603, "c": 5.582}, "sites": [["Rh", "6i", 0.2523, 0, 0.2471], ["Sn", "2c", "1/3", "2/3", 0], ["Sn", "3g", 0.5971, 0, 0.5], ["B", "1a", 0, 0, 0], ["B", "1b", 0, 0, 0.5]], "relaxed_in": "r²SCAN", "starting_structure": "a measured one from the Crystallography Open Database", "slab": {"atoms": 52, "thickness_A": 13.2, "surface_cell": {"a": 5.58, "b": 11.44, "gamma": 90.0}}}, "ground_state": {"method": "r²SCAN", "program": "dft", "energy_above_hull_meV_per_atom": 0, "magnetic_order": "none"}, "notes_on_the_results": {"notes": ["Another cut of this face gives 1.24 J/m², as the mean of its two sides."]}, "run_times": {"this_property": ["The learned potential PET-OMat, first guess at the structure, which DFT may not use (13 atoms): 8 s on 4 vCPUs (AMD EPYC).", "The learned potential PET-OMat, screening and relaxations of candidate slabs, 3 runs (at most 112 atoms): from 48 s (1 face) to 2.1 min (12 faces) on 16 vCPUs, summing to 4.5 min.", "r²SCAN relaxation in a fixed cell, 5 runs (cell with vacuum): from 21 s (26 atoms, 36 k-points, 4 steps) to 3.1 min (104 atoms, 14 k-points, 5 steps) on 16 vCPUs (AMD EPYC), summing to 7.3 min.", "r²SCAN single point, 10 runs: from 12 s (13 atoms, 972 k-points) to 3.1 min (104 atoms, 30 k-points, cell with vacuum) on 16 vCPUs (AMD EPYC), summing to 13 min.", "Together these used 6.6 vCPU-hours.", "These runs were for 5 cuts of its faces together."]}}